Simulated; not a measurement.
{"capacitor": "A film of polar (Pca2₁) ZrO₂ (001), 8 cation planes thick, at the polar bulk's lattice, between LaO-ended LaNiO₃(001) electrodes", "model": "It's a periodic stack at 0 K, which starts as one domain with abrupt, coherent interfaces, though the search may move their outermost anions. One slab of the electrode joins the film's top to the next image's bottom, which shorts the capacitor. The cell's area is 26.7 Å², each plane has 2 of the film's cations, and the electrodes are strained onto it. Unless a change is named, the film starts stoichiometric, with each face ending in half of a plane of O, one for each outermost cation. Polarisation is counted from the cubic fluorite's, with every O kept between its two planes of cations.", "method": "Plane-wave PAW DFT in VASP 6.6.1 at 520 eV, with 6 irreducible k-points, Gaussian smearing of 0.15 eV and no spin. For each face the learned potential PET-MAD proposed structures, from a basin-hopping search of the registry and the outermost atoms' places, at one orientation of the electrode. Where it found several low ones, they were ranked by three DFT steps each, in a film of 6 cation planes whose middle was held as in the bulk. The whole stack's atoms and its third cell vector were then relaxed in r²SCAN+rVV10, with PET-MAD proposing the steps. Every other method is a single point on that structure. A barrier is the distance from the Fermi level to the film's band edge, extrapolated to its outermost cations along the straight line of the electrostatic potential at its middle's atoms, whose slope is the field. In a polar (001) fluorite that line is fitted with a tail from each face, which falls to 31% a plane, so its field is the one that the middle would have without the faces' distortions. r²SCAN+rVV10's edges are those of a crystal that repeats the film's middle, on a Γ-centred mesh and without spin–orbit coupling. Each other method's edges are those, moved by its difference from r²SCAN+rVV10 in the bulk. r²SCAN+rVV10, PBEsol, LDA and RPBE, whose gaps are too small, are each self-consistent in the whole stack. The values with HSE06's edges keep r²SCAN+rVV10's potential and Fermi level in the stack. The polarisation is the Berry phase of the crystal that repeats the middle, and the displacement field adds the electrons' response to the film's field, by PBEsol's optical permittivity. A layer's offset is null where it lacks a fifth or more of the bulk's anions. A contact is a pair within 1.2 times the sum of its covalent radii, and isn't a bond where anions lie between two metals.", "known_errors": "These ideal interfaces miss our marks against measured ones, which are rough, oxidised and full of defects. Our 52 barriers with HSE06's edges are a mean of 0.6 eV (28%) off, counting three that we couldn't calculate as wholly wrong, and their changes between electrodes 0.47 eV (94%), with 71% of signs right. In GaN the Fermi level always came out too near the valence band, by up to 1.2 eV. In our own tests, HSE06 in the whole stack differed from its edges alone by a mean of 0.15 eV, and by up to 0.7 (25%). An electrode twice as thick moved two stacks' barriers by up to 0.07 eV (3%), and Quantum ESPRESSO matched VASP's PBEsol barriers to a mean of 0.01 eV (under 1%). The barriers' changes on switching also miss our mark. Eight are a mean of 0.7 eV (130%) from measured ones, which is worse than guessing no change. SrRuO₃'s screening length on BaTiO₃ is 2.1 and 3.4 times two measured ones. An electrode twice as thick moved two stacks' changes by 0.05 eV (14 and 10%). Faces of nearly the same energy can have very different barriers, and the search can miss a lower one. Between HfO₂, Hf₀.₅Zr₀.₅O₂ and ZrO₂ on one electrode, beyond the usual shift between those films, 30% of the barriers differed by over 0.25 eV (14% of their mean), and the worst by 2.5 eV, which can reverse the change on switching. So such a difference may come from the face that was found, and not from the film or electrode.", "numerical_checks": "The relaxation took 5 DFT points, and left a largest force of 0.018 eV/Å. With the faces' tails fitted, r²SCAN+rVV10's voltage across the film, as the top's barrier less the bottom's, is -0.37 V, where a plain line gives -0.31. A single point with spin ended with moments of up to 1.13 µB, on Ni, and an energy 0.423 eV a cell lower. A finer k-mesh moves PBEsol's barriers by up to 0.003 eV (0.1% of its gap), and the voltage across the film from -0.340 to -0.343 V (by 1%). Spin moves r²SCAN+rVV10's barriers by up to 0.070 eV (1.6% of its gap), and the voltage across the film from -0.374 to -0.402 V (by 8%).", "doubts": ["The electrode is strained by up to 5.7%."], "the_film's_bulk": {"lattice": "stress-free", "atoms_in_its_cell": 12, "that_cell's_r²SCAN+rVV10_edges_A": [5.269, 5.059, 5.081], "angles_deg": [90.0, 90.0, 90.0], "gaps_eV": {"r²SCAN+rVV10": 4.39, "PBEsol": 3.83, "LDA": 3.79, "RPBE": 3.93, "TASK": 5.1, "HSE06": 5.53}, "the_polar_phase's_r²SCAN+rVV10_polarisation_across_the_film_uC_per_cm2": 54.3, "its_PBEsol_optical_permittivity": 5.43}, "the_electrodes": {"crystal": "cubic perovskite LaNiO₃", "face": "LaO-ended LaNiO₃(001)", "r²SCAN+rVV10_bulk_a_b_c_A": [3.795, 3.795, 3.795], "principal_strains_to_fit_the_film_percent": [-1.8, -5.7], "atomic_planes": 7, "atoms_in_its_first_plane": {"O": 2, "La": 2}}, "on_switching": {"about": "The downward state is the upward one inverted. Each polarity has its own lowest interfaces, so these include any change in their bonding or registry, which a real electrode may not follow. The effective screening length is ε₀ times the barrier's change over the displacement field's, and is negative where that bonding outweighs the imperfect screening.", "either_electrode": {"electron_barrier_with_the_polarisation_pointing_away_less_towards_it_eV": {"r²SCAN+rVV10": 0.37, "PBEsol": 0.34, "LDA": 0.36, "RPBE": 0.34, "the_methods_agree_in_sign": "yes", "PBEsol_on_a_finer_k-mesh": 0.34, "r²SCAN+rVV10_with_spin": 0.4}, "r²SCAN+rVV10_effective_screening_length_A": 0.033}}, "polarised_upwards": {"outcome": "It stays polar, with 95% of the bulk's polarisation across its middle.", "between_the_outermost_cation_planes_A": 17.82, "barriers_at_the_bottom_and_top_eV": {"HSE06's edges on r²SCAN+rVV10's line-up": {"for_electrons": [3.12, 2.75], "for_holes": [2.39, 2.76]}, "r²SCAN+rVV10": {"for_electrons": [2.71, 2.34], "for_holes": [1.66, 2.03]}, "PBEsol": {"for_electrons": [2.48, 2.14], "for_holes": [1.33, 1.67]}, "LDA": {"for_electrons": [2.47, 2.1], "for_holes": [1.3, 1.66]}, "RPBE": {"for_electrons": [2.51, 2.16], "for_holes": [1.4, 1.74]}, "PBEsol_on_a_finer_k-mesh": {"for_electrons": [2.48, 2.14], "for_holes": [1.32, 1.67]}, "r²SCAN+rVV10_with_spin": {"for_electrons": [2.78, 2.38], "for_holes": [1.59, 1.99]}}, "upward_field_in_the_film_MV_per_cm": {"r²SCAN+rVV10": -2.1, "PBEsol": -1.9, "LDA": -2.0, "RPBE": -1.9}, "r²SCAN+rVV10_in_the_middle": {"upward_polarisation_of_its_structure_at_no_field_uC_per_cm2": 51.4, "upward_displacement_field_uC_per_cm2": 50.4, "strain_across_the_film_percent": 0.1}, "r²SCAN+rVV10_cation_planes_from_the_bottom": {"height_A": [0.0, 2.52, 5.07, 7.62, 10.16, 12.7, 15.25, 17.82], "cations'_offset_above_their_layer's_anions_A": [null, 0.28, 0.28, 0.28, 0.28, 0.27, 0.27, null], "that_offset_in_the_bulk_A": [0.29, 0.29, 0.29, 0.29, 0.29, 0.29, 0.29, 0.29], "states_at_the_Fermi_level_per_eV_and_cation": [0.0044, 0.00031, 1.5e-05, 1.2e-06, 4.3e-07, 3.7e-06, 4.9e-05, 0.0014], "cations'_mean_Bader_charge_e": [2.64, 2.68, 2.68, 2.68, 2.68, 2.68, 2.68, 2.66]}, "r²SCAN+rVV10_interfaces": {"bottom": {"outermost_cations_to_the_electrode's_first_plane_A": 2.74, "that_plane's_buckling_A": 0.95, "outermost_non-metals'_heights_beyond_those_cations_A": {"O": [1.19, 1.2]}, "contacts_from_the_film_to_the_electrode": [{"pair": "Zr–O", "per_nm2": 3.8, "shortest_and_mean_A": [2.12, 2.12]}, {"pair": "O–La", "per_nm2": 15.0, "shortest_and_mean_A": [2.41, 2.45]}, {"pair": "Zr–La", "per_nm2": 30.0, "shortest_and_mean_A": [3.64, 3.89]}], "Bader_charge_of_the_electrode's_nearer_half_e_per_nm2": 2.29, "outermost_non-metals'_mean_Bader_charges_e": {"O": -1.32}, "search": "PET-MAD relaxed 192 structures, and DFT tried 2. In J/m² over the chosen one they had 0.00, 0.11 in r²SCAN+rVV10, roughly, and 0.00, 0.23 on PET-MAD."}, "top": {"outermost_cations_to_the_electrode's_first_plane_A": 1.92, "that_plane's_buckling_A": 1.39, "outermost_non-metals'_heights_beyond_those_cations_A": {"O": [0.89, 0.89]}, "contacts_from_the_film_to_the_electrode": [{"pair": "Zr–O", "per_nm2": 15.0, "shortest_and_mean_A": [2.11, 2.14]}, {"pair": "O–La", "per_nm2": 15.0, "shortest_and_mean_A": [2.45, 2.48]}, {"pair": "Zr–La", "per_nm2": 30.0, "shortest_and_mean_A": [3.6, 3.67]}], "how_its_atoms_are_counted": "Some like atoms of neighbouring planes overlap in height. ", "Bader_charge_of_the_electrode's_nearer_half_e_per_nm2": -1.62, "outermost_non-metals'_mean_Bader_charges_e": {"O": -1.35}, "search": "PET-MAD relaxed 192 structures, and DFT tried 4. In J/m² over the chosen one they had 0.00, 0.00, 0.00, 0.12 in r²SCAN+rVV10, roughly, and -0.00, -0.00, 0.00, 0.04 on PET-MAD."}}, "r²SCAN+rVV10_structure": {"formula": "O52Zr16La8Ni6", "cell_A": [[0.0, 5.059, 0.0], [-5.269, 0.0, 0.0], [-2.223, 0.049, 35.29]], "atoms_x_y_z_A": "O -0.27 4.94 -7.03; La -0.30 2.45 -6.94; La -2.93 5.00 -6.91; O -2.87 2.54 -6.90; O -4.42 1.42 -5.09; O -1.75 0.93 -5.06; Ni -0.20 4.99 -4.96; Ni -2.85 2.41 -4.91; O -1.30 3.51 -4.77; O -3.94 3.97 -4.73; O -2.84 2.20 -3.06; La -0.08 2.56 -2.93; La -2.66 4.87 -2.86; O -0.31 0.50 -2.10; O -4.05 3.71 -1.20; O -1.47 3.48 -1.19; Zr -0.16 4.86 -0.11; Zr -2.79 2.69 0.11; O -1.98 0.85 0.54; O -4.59 1.57 0.66; O -3.90 3.99 1.32; O -1.25 3.59 1.32; Zr -2.48 4.99 2.52; Zr -5.11 2.59 2.52; O -3.32 1.64 3.21; O -0.71 0.91 3.24; O -4.05 3.99 3.81; O -1.42 3.61 3.82; Zr -0.17 4.97 5.07; Zr -2.80 2.63 5.08; O -4.58 1.62 5.77; O -1.94 0.91 5.79; O -3.86 3.99 6.35; O -1.23 3.60 6.35; Zr -5.11 2.61 7.61; Zr -2.48 4.97 7.62; O -3.34 1.62 8.33; O -0.71 0.91 8.33; O -4.06 3.98 8.89; O -1.42 3.60 8.89; Zr -2.80 2.62 10.16; Zr -0.17 4.97 10.16; O -4.57 1.61 10.88; O -1.94 0.92 10.88; O -3.86 3.98 11.43; O -1.23 3.61 11.43; Zr -2.48 4.97 12.70; Zr -5.12 2.61 12.70; O -3.35 1.61 13.43; O -0.72 0.92 13.43; O -4.06 3.98 13.97; O -1.43 3.61 13.97; Zr -2.81 2.62 15.25; Zr -0.17 4.97 15.25; O -1.92 0.93 16.00; O -4.56 1.60 16.00; O -1.25 3.59 16.51; O -3.88 4.00 16.51; Zr -2.43 4.96 17.82; Zr -5.07 2.64 17.82; O -3.70 1.27 18.70; O -1.07 1.26 18.71; O -1.15 3.81 19.04; O -3.79 3.78 19.04; La -2.43 2.47 20.42; La -5.06 0.06 20.43; O -0.96 3.98 22.16; O -3.60 3.60 22.18; Ni -2.47 5.05 22.27; Ni -5.10 2.53 22.29; O -1.33 1.45 22.34; O -3.97 1.07 22.38; La -2.51 2.50 24.35; La -5.15 5.06 24.37; O -2.47 5.02 24.43; O -5.14 2.54 24.44; O -4.09 4.05 26.33; O -1.45 3.49 26.34; O -3.56 1.50 26.34; Ni -5.13 2.52 26.35; Ni -2.49 5.02 26.35; O -0.91 0.99 26.37"}}, "notes_on_the_results": {"doubts": ["In this stack, the bottom electrode's plane 1, counted from the film, rearranged, with atoms 0.5 Å (rms) from its crystal's sites.", "In this stack, the top electrode's plane 1, counted from the film, rearranged, with atoms 1.2 Å (rms) from its crystal's sites."]}, "run_times": ["r²SCAN+rVV10 relaxation of the film's bulk crystal in VASP (12 atoms): 608 s on 32 vCPUs (AMD EPYC).", "r²SCAN+rVV10, PBEsol, LDA, RPBE, TASK band edges of the film's bulk crystal in VASP (12 atoms): 92 s on 32 vCPUs (AMD EPYC).", "HSE06 band edges of the film's bulk crystal in VASP (12 atoms): 2,387 s on 32 vCPUs (AMD EPYC).", "r²SCAN+rVV10 Berry phases and PBEsol optical permittivity of the film's bulk crystal in VASP (12 atoms): 736 s on 32 vCPUs (AMD EPYC).", "r²SCAN+rVV10 relaxation of an electrode's bulk crystal in VASP (5 atoms): 540 s on 16 vCPUs (AMD EPYC).", "search for an interface's structure with the learned potential PET-MAD, 2 runs (58 atoms): 368 to 387 s each on 32 vCPUs (AMD EPYC, Intel Xeon).", "first relaxation of a capacitor with the learned potential PET-MAD, 6 runs (70 to 82 atoms): 13 to 15 s each on 8 vCPUs (AMD EPYC, Intel Xeon).", "r²SCAN+rVV10 relaxation of a capacitor in VASP, with steps from PET-MAD, 6 runs (70 to 82 atoms): 1,596 to 2,813 s each on 32 vCPUs (AMD EPYC, Intel Xeon).", "r²SCAN+rVV10 single point of a capacitor in VASP, with Bader charges by critic2 (82 atoms): 1,149 s on 32 vCPUs (AMD EPYC).", "PBEsol, LDA, RPBE single points of a capacitor in VASP (82 atoms): 595 s on 32 vCPUs (AMD EPYC).", "PBEsol single point of a capacitor in VASP (82 atoms): 681 s on 32 vCPUs (Intel Xeon).", "r²SCAN+rVV10 single point of a capacitor with spin in VASP (82 atoms): 1,322 s on 32 vCPUs (AMD EPYC).", "single points of a capacitor in VASP, with no result: 1,146 s on 32 vCPUs (AMD EPYC).", "r²SCAN+rVV10 band edges and Berry phase of a crystal that repeats the film's middle in VASP (12 atoms): 91 s on 32 vCPUs (Intel Xeon)."]}